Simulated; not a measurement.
{"formula": "Sr2CaPuO6", "space_group": "P2_1/c", "property": "band gap", "method": {"name": "HSE06, without phonons or spin–orbit coupling", "program": "dft", "known_error": "We have no test on such magnets, and in our tests on four magnetic dioxides of actinides HSE06 missed the measured gap by 0.3 eV on average."}, "notes": ["Spin–orbit coupling, which is left out, splits a partly filled f shell, and may change this gap markedly.", "Coordinates of k are in the reciprocal axes of the conventional cell.", "The remaining notes are on the crystal's structure and ground state.", "A partly filled 5f shell has several states in r²SCAN, and a calculation can end in one that is up to 0.1 eV per atom above the lowest, with another gap and another ranking of the magnetic orders.", "r²SCAN puts the filled 5f levels of plutonium too high and the empty ones too low, so the real gap may be much wider than r²SCAN's, as it was by 1.5 to 2 eV in our tests of three dioxides.", "r²SCAN can choose the wrong magnetic order, or give one to a crystal that really has none."], "caution": "The crystal's structure or ground state is in some doubt; see the notes after the results.", "structure": {"cell": {"a": 5.905, "b": 6.051, "c": 10.277, "beta": 125.22}, "sites": [["Sr", "4e", 0.2374, 0.0483, 0.7483], ["Ca", "2a", 0, 0, 0], ["Pu", "2d", 0.5, 0, 0.5], ["O", "4e", 0.1717, 0.1861, 0.4544], ["O", "4e", 0.2547, 0.72, 0.4421], ["O", "4e", 0.3658, 0.0401, 0.2658]], "relaxed_in": "r²SCAN", "starting_structure": "a calculated one from the Alexandria database"}, "values": {"band_gap_eV": 2.69, "gap_type": "direct", "valence_top_at": "zone-boundary point k = (0.5, 0, −1)", "conduction_bottom_at": "zone-boundary point k = (0.5, 0, −1)", "least_direct_gap_eV": 2.69, "band_gap_with_spin_orbit_eV": null}, "ground_state": {"method": "r²SCAN", "program": "dft", "energy_above_hull_meV_per_atom": 0, "band_gap_eV": 0.81, "band_gap_with_spin_orbit_eV": 1.35, "magnetic_order": "ferromagnetic", "kind_of_order_is_decided_in_this_method": false}, "notes_on_the_results": {"notes": ["Both edges belong to the majority spin.", "HSE06 with spin–orbit coupling isn't set up here for magnets. The change that the coupling makes in r²SCAN would leave a gap of 3.23 eV, but what it does to this partly filled shell there needn't hold in HSE06.", "The remaining notes are on the crystal's structure and ground state.", "The ground state's moments on plutonium are the spins alone, without the orbital moments that spin–orbit coupling brings. The real moments on plutonium, and their order, may be quite different, or they may vanish.", "The magnetic order is undecided, since the lowest states are too close to rank with confidence.", "The gap depends on the order: in r²SCAN and on the same k-points, another state, with opposed spins and no net moment, has a gap that is 0.07 eV wider.", "In a run with spin–orbit coupling, the spin density nearly cancels within each atom and over the cell, but it doesn't vanish. The magnetic orders were compared without the coupling, which can change which is lowest.", "A run with spin–orbit coupling can settle in several states, so it was started both afresh and from the saved density of a run without the coupling. A further start, from very small moments on Pu, ended 55 meV per Pu atom below the lower of those, which had a gap of 0.74 eV. So that further start gives the values with the coupling. In the state that is given, Pu's spin density nearly cancels within the atom, so its moment may exist only without the coupling. These starts can't rule out a still lower state. Each run that read the density was on the DFT code, and its time includes a repeat of the run that saved it."]}, "run_times": {"this_property": ["HSE06 single point with band energies, 2 runs (20 atoms, 24 k-points, bands at 4 k-points, spin-polarised): 6.5 to 8.9 min each on 16 vCPUs.", "PBEsol+U single point, 2 runs (20 atoms, 8 k-points, spin-polarised): 6 to 8 s each on 4 vCPUs (AMD EPYC).", "PBEsol+U search for the lowest filling of the orbitals (20 atoms, 8 k-points, spin-polarised, light settings): 27 s on 4 vCPUs (AMD EPYC).", "Together these used 4.2 vCPU-hours."]}}